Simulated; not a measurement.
{"material": "amorphous SiO₂/largely crystalline HfO₂ with an oxide layer of 50% Eu and 50% Zr", "family": "dipole layers between amorphous silica and largely crystalline hafnia", "design": {"dopant": "Zr", "codopant": "Eu", "share": 50}, "added_cations_1e14_per_cm2": {"Eu": 3.63, "Zr": 3.63}, "method": "Learned potentials made this structure. NEP89 quenched the two films, and PET-MAD relaxed them, and then, with every mass set to 25 u, melted the middle of the stack at 5000 K, held it at 3200 K for 4.5 ps, cooled it to 1400 K in 9 ps and then to 100 K, and relaxed it. r²SCAN in VASP at 420 eV (PAW, Γ point, dipole correction) then relaxed it for up to 12 steps, towards 0.12 eV/Å. Atoms tagged 0 stayed where the potentials put them, and those tagged 2 moved as one body. A threshold shift is the vacuum step of a blank, which is the same stack with a layer of HfO₂, less this stack's. The learned potential is poor for open 4f shells, so it melted Y in place of Eu, and only the DFT relaxation tells the two apart. There Eu is trivalent, with its 4f electrons held in the core, so their levels are left out of the gap. Our DFT code has no PAW file of Eu, Gd or Yb with 4f in the core, so VASP calculated these cells. The undoped ones are our DFT code's.", "check_against_measurements": "This method missed its check: for six elements, differences between mean shifts were 0.32 V off, where 0.25 was allowed and predicting no change gives 0.44. That supports a large change's direction, and not its size. The other quantities are unchecked. No measured shift was compared for Eu. No measured shift was compared for Zr.", "limits": "There is no silicon channel, gate metal or fixed charge, and the layer was put at the interface by hand. The potentials have no explicit long-range electrostatics. PET-MAD's energies favour large dipoles more than r²SCAN's do, so it probably exaggerates differences between layers. The slab's free faces can set its gap. The melt's height is fixed by an assumed volume for each oxide, which the added thickness mostly repeats.", "note": "This is one small glass. Its step scatters from glass to glass by 0.6 to 1.2 V, depending on the layer, so only the mean of many is a prediction. A state's shares are of its weight inside VASP's PAW spheres, and another division would give other shares.", "zero_of_the_shifts": "The blank only adds HfO₂ to HfO₂, which should shift nothing, yet its vacuum step lies 0.26 ± 0.05 V from that of the stack with no layer, for an unknown cause. So the zero of these shifts is unsure by about that much, and those from the blank were mostly more negative than the measured ones.", "threshold_shift_of_all_cells_V": {"mean": -0.274, "standard_error": 0.07, "cells": 127, "mean_from_the_stack_with_no_layer": -0.013}, "r2SCAN": {"vacuum_step_hafnia_less_silica_eV": -1.295, "slab_gap_eV": 4.035, "highest_filled_state_shares": {"Si": 0.0, "O": 0.93, "Hf": 0.01, "Zr": 0.01, "Eu": 0.04}, "lowest_empty_state_shares": {"Si": 0.0, "O": 0.12, "Hf": 0.86, "Zr": 0.0, "Eu": 0.02}, "threshold_shift_V": -0.537, "largest_force_left_eV_per_angstrom": 0.41, "dopants": {"Eu": {"effective_coordination_number": 5.91, "oxygen_bond_angstrom": 2.344, "share_of_its_oxygens_on_Si": 0.5, "share_of_its_oxygens_on_Hf": 0.54}, "Zr": {"effective_coordination_number": 4.77, "oxygen_bond_angstrom": 2.06, "share_of_its_oxygens_on_Si": 0.44, "share_of_its_oxygens_on_Hf": 0.44}}, "Si_O_Si_bridges": 38, "oxygens_on_one_Si": 20, "O_O_bonds": 0}, "structure_from_the_learned_potentials": {"cell_angstrom": [10.5, 10.5, 29.0], "elements": "Si O O O O Si O Si O O O O O O O O Si O O O O Si Si O Si Si Si Si O O O O O O O O O Si O O O Si Si O O O Si O Si Si Si Si O O Si O O O O O O O Si Si O O Si Si O Si O O Hf O O O Hf O O Hf O Hf Hf Hf O O O Hf Hf Hf O O O O O O O O O O O Hf O Hf Hf O O O Hf Hf O Hf O Hf O O O O O Hf Hf O O O O O Hf O O O O Hf Hf O Hf O O O O O O O Hf Hf O O Zr O O O Eu O O Eu Eu Zr Zr O O Zr O Eu O O O O", "tags": "1111100110011010000000000111011101111111110010011001101101101011000000012121111111212112121212121221222211211111112122222122211122122111222212221111111111111111111111", "positions_angstrom": [[1.551, 0.213, 11.538], [5.06, 5.557, 11.68], [8.535, 9.384, 13.088], [1.91, 7.193, 12.085], [4.24, 0.18, 10.363], [8.188, 0.898, 6.774], [1.486, 5.811, 5.125], [4.442, 0.291, 11.994], [9.211, 7.933, 17.453], [5.612, 6.841, 7.121], [10.018, 4.666, 8.384], [7.646, 4.809, 11.717], [1.678, 1.773, 14.533], [2.063, 1.444, 7.745], [8.861, 9.238, 10.308], [3.98, 1.221, 5.796], [5.26, 0.381, 6.367], [0.76, 6.857, 7.44], [5.217, 0.581, 7.968], [10.128, 4.132, 5.878], [8.543, 2.496, 7.1], [6.962, 6.324, 7.92], [1.515, 7.2, 6.034], [6.756, 0.891, 5.962], [4.861, 9.972, 9.076], [1.205, 5.935, 11.324], [10.055, 2.021, 10.792], [4.15, 4.196, 16.984], [9.312, 0.175, 5.8], [4.218, 9.436, 16.087], [6.991, 7.296, 11.644], [0.967, 1.778, 11.646], [3.102, 7.544, 6.248], [9.026, 1.035, 11.63], [4.844, 1.801, 12.403], [2.843, 0.022, 12.423], [6.275, 9.393, 9.655], [1.371, 3.568, 16.724], [1.634, 10.426, 9.947], [10.277, 1.556, 9.265], [6.572, 5.698, 9.402], [9.21, 4.534, 11.905], [1.259, 4.335, 5.838], [4.125, 8.691, 8.383], [1.467, 5.834, 9.735], [7.865, 5.227, 7.054], [2.407, 1.551, 6.115], [7.156, 4.288, 18.66], [9.64, 1.494, 16.786], [0.943, 5.465, 8.261], [9.067, 4.085, 7.133], [7.756, 9.155, 9.094], [6.391, 0.943, 17.7], [0.387, 9.993, 7.664], [9.208, 9.858, 11.755], [4.094, 4.236, 18.653], [1.448, 0.438, 5.419], [9.571, 3.51, 10.686], [3.584, 4.089, 13.935], [7.754, 7.709, 8.353], [10.111, 5.895, 11.706], [8.077, 10.421, 8.119], [6.553, 5.882, 11.061], [7.609, 7.874, 16.959], [0.643, 8.482, 5.481], [5.111, 9.277, 6.042], [0.287, 9.986, 6.041], [4.492, 8.036, 6.926], [2.027, 2.975, 5.381], [0.948, 0.635, 8.665], [1.867, 4.512, 7.341], [1.787, 7.652, 17.225], [8.205, 9.698, 22.337], [9.393, 4.997, 17.58], [4.324, 9.691, 23.823], [7.301, 6.536, 16.162], [2.638, 0.541, 15.925], [5.691, 10.089, 19.886], [8.742, 2.683, 16.183], [3.519, 7.544, 16.037], [8.351, 2.596, 20.254], [2.044, 7.998, 19.245], [0.37, 0.936, 23.434], [5.852, 0.123, 16.045], [7.09, 0.949, 22.053], [0.33, 6.773, 19.141], [3.996, 7.894, 18.408], [5.622, 0.944, 23.447], [0.131, 6.46, 16.93], [2.962, 6.182, 22.343], [1.494, 4.805, 17.783], [1.516, 9.684, 23.861], [8.499, 6.245, 20.252], [4.325, 6.186, 23.824], [6.674, 1.026, 14.505], [1.517, 6.181, 23.861], [1.84, 9.387, 15.043], [6.77, 6.198, 23.875], [1.52, 2.683, 23.86], [2.675, 6.213, 20.242], [4.375, 4.441, 21.859], [0.373, 7.934, 23.438], [4.371, 0.939, 21.862], [0.372, 4.434, 23.437], [2.115, 4.359, 19.665], [9.756, 0.496, 15.562], [4.328, 2.693, 23.816], [9.148, 0.991, 18.26], [7.242, 0.956, 19.467], [9.267, 8.07, 19.568], [10.205, 7.153, 15.076], [4.069, 0.848, 19.617], [5.435, 3.532, 16.31], [9.064, 4.462, 19.492], [9.618, 0.948, 21.85], [2.85, 2.531, 20.238], [9.622, 7.943, 21.854], [4.375, 7.934, 21.865], [9.575, 9.698, 23.808], [5.621, 4.444, 23.449], [8.208, 6.197, 22.342], [5.726, 6.204, 20.28], [7.093, 7.946, 22.057], [6.77, 2.695, 23.869], [6.767, 9.695, 23.866], [8.364, 9.833, 20.237], [5.673, 4.299, 19.935], [3.034, 9.656, 20.255], [1.844, 0.934, 22.046], [9.576, 6.192, 23.816], [5.643, 2.221, 19.946], [8.206, 2.698, 22.338], [2.961, 9.685, 22.344], [0.458, 9.338, 19.518], [5.377, 8.047, 19.75], [0.365, 9.694, 12.109], [9.619, 4.446, 21.853], [1.848, 7.933, 22.053], [7.092, 4.451, 22.058], [1.844, 4.434, 22.047], [0.355, 3.407, 19.713], [9.578, 2.694, 23.81], [5.623, 7.941, 23.451], [2.96, 2.686, 22.339], [3.052, 0.665, 17.916], [2.931, 3.152, 16.596], [5.301, 2.736, 14.128], [0.809, 4.34, 15.426], [4.301, 1.292, 15.24], [5.32, 9.672, 12.682], [7.452, 4.416, 16.344], [7.073, 3.577, 14.208], [0.662, 2.154, 17.167], [6.635, 8.268, 13.492], [0.167, 1.062, 19.866], [1.474, 3.466, 13.691], [3.678, 5.949, 13.074], [7.034, 8.055, 18.502], [2.287, 6.759, 14.584], [0.93, 8.101, 13.923], [1.95, 4.692, 12.055], [8.594, 1.804, 14.116], [4.786, 7.125, 14.249], [9.822, 3.672, 13.176], [4.031, 5.72, 16.562], [7.105, 9.035, 15.929]]}, "structure_after_r2SCAN": {"cell_angstrom": [10.5, 10.5, 29.0], "elements": "Si O O O O Si O Si O O O O O O O O Si O O O O Si Si O Si Si Si Si O O O O O O O O O Si O O O Si Si O O O Si O Si Si Si Si O O Si O O O O O O O Si Si O O Si Si O Si O O Hf O O O Hf O O Hf O Hf Hf Hf O O O Hf Hf Hf O O O O O O O O O O O Hf O Hf Hf O O O Hf Hf O Hf O Hf O O O O O Hf Hf O O O O O Hf O O O O Hf Hf O Hf O O O O O O O Hf Hf O O Zr O O O Eu O O Eu Eu Zr Zr O O Zr O Eu O O O O", "tags": "1111100110011010000000000111011101111111110010011001101101101011000000012121111111212112121212121221222211211111112122222122211122122111222212221111111111111111111111", "positions_angstrom": [[1.376, 0.21, 11.562], [4.897, 5.623, 11.657], [8.246, 9.597, 13.032], [1.692, 7.205, 12.019], [4.142, 0.096, 10.349], [8.188, 0.898, 6.774], [1.486, 5.811, 5.125], [4.27, 0.233, 11.978], [8.823, 7.893, 17.295], [5.612, 6.841, 7.121], [10.018, 4.666, 8.384], [7.442, 4.758, 11.644], [1.32, 1.673, 14.439], [2.063, 1.444, 7.745], [8.84, 9.18, 10.292], [3.98, 1.221, 5.796], [5.26, 0.381, 6.367], [0.76, 6.857, 7.44], [5.217, 0.581, 7.968], [10.128, 4.132, 5.878], [8.543, 2.496, 7.1], [6.962, 6.324, 7.92], [1.515, 7.2, 6.034], [6.756, 0.891, 5.962], [4.861, 9.972, 9.076], [1.002, 5.935, 11.27], [9.934, 2.048, 10.686], [3.769, 4.192, 16.853], [9.312, 0.175, 5.8], [3.9, 9.414, 16.113], [6.929, 7.273, 11.576], [0.804, 1.789, 11.623], [3.102, 7.544, 6.248], [8.871, 1.054, 11.45], [4.618, 1.768, 12.316], [2.674, -0.019, 12.42], [6.275, 9.422, 9.666], [0.978, 3.553, 16.588], [1.519, 10.404, 9.983], [10.281, 1.61, 9.18], [6.477, 5.695, 9.363], [9.005, 4.509, 11.806], [1.259, 4.335, 5.838], [4.125, 8.691, 8.383], [1.436, 5.845, 9.728], [7.865, 5.227, 7.054], [2.407, 1.551, 6.115], [6.717, 4.351, 18.414], [9.256, 1.456, 16.762], [0.943, 5.465, 8.261], [9.067, 4.085, 7.133], [7.742, 9.151, 9.079], [5.948, 0.905, 17.632], [0.387, 9.993, 7.664], [9.034, 9.907, 11.707], [3.695, 4.169, 18.518], [1.448, 0.438, 5.419], [9.4, 3.52, 10.57], [3.302, 4.045, 13.839], [7.754, 7.709, 8.353], [9.9, 5.885, 11.6], [8.077, 10.421, 8.119], [6.401, 5.882, 11.013], [7.27, 7.873, 16.708], [0.643, 8.482, 5.481], [5.111, 9.277, 6.042], [0.287, 9.986, 6.041], [4.492, 8.036, 6.926], [2.027, 2.975, 5.381], [0.948, 0.635, 8.665], [1.867, 4.512, 7.341], [1.396, 7.623, 17.106], [7.702, 9.656, 22.106], [9.013, 4.992, 17.399], [3.822, 9.649, 23.592], [7.029, 6.638, 15.734], [2.295, 0.459, 15.795], [5.216, 10.009, 19.73], [8.339, 2.594, 16.104], [3.144, 7.554, 15.937], [7.733, 2.693, 20.056], [1.62, 7.947, 19.112], [-0.132, 0.894, 23.202], [5.494, 0.11, 15.943], [6.587, 0.907, 21.822], [-0.087, 6.71, 18.982], [3.561, 7.892, 18.369], [5.119, 0.902, 23.216], [-0.238, 6.438, 16.79], [2.46, 6.14, 22.111], [1.113, 4.819, 17.609], [1.013, 9.642, 23.63], [8.038, 6.209, 20.04], [3.822, 6.144, 23.593], [6.344, 1.067, 14.469], [1.014, 6.139, 23.63], [1.644, 9.239, 14.95], [6.267, 6.156, 23.644], [1.017, 2.641, 23.629], [2.219, 6.164, 20.054], [3.872, 4.4, 21.628], [-0.13, 7.893, 23.207], [3.868, 0.897, 21.63], [-0.131, 4.392, 23.206], [1.689, 4.329, 19.481], [9.472, 0.417, 15.58], [3.825, 2.652, 23.585], [8.787, 0.986, 18.252], [6.87, 0.912, 19.359], [8.87, 8.017, 19.402], [9.864, 7.13, 14.927], [3.701, 0.79, 19.417], [5.053, 3.537, 16.156], [8.632, 4.436, 19.297], [9.115, 0.906, 21.619], [2.325, 2.432, 20.008], [9.119, 7.901, 21.623], [3.872, 7.892, 21.634], [9.072, 9.656, 23.577], [5.119, 4.402, 23.218], [7.705, 6.156, 22.111], [5.273, 6.124, 20.162], [6.59, 7.904, 21.826], [6.268, 2.653, 23.638], [6.265, 9.653, 23.635], [7.787, 9.661, 20.024], [5.328, 4.228, 19.754], [2.425, 9.763, 20.057], [1.341, 0.892, 21.814], [9.073, 6.15, 23.584], [5.177, 2.17, 19.783], [7.703, 2.656, 22.107], [2.458, 9.643, 22.113], [-0.004, 9.243, 19.335], [5.07, 7.954, 19.555], [0.166, 9.728, 12.145], [9.117, 4.404, 21.622], [1.346, 7.891, 21.821], [6.59, 4.409, 21.827], [1.342, 4.392, 21.816], [-0.086, 3.44, 19.523], [9.075, 2.652, 23.579], [5.121, 7.899, 23.22], [2.458, 2.644, 22.108], [2.444, 0.643, 17.808], [2.543, 3.156, 16.445], [5.012, 2.707, 14.04], [0.422, 4.261, 15.26], [3.946, 1.252, 15.168], [5.128, 9.636, 12.725], [7.113, 4.447, 16.11], [6.77, 3.563, 14.029], [0.253, 2.186, 17.116], [6.47, 8.144, 13.506], [0.283, 0.987, 19.547], [1.217, 3.394, 13.594], [3.425, 5.923, 13.017], [6.524, 7.899, 18.167], [1.96, 6.63, 14.506], [0.665, 8.009, 13.809], [1.709, 4.691, 12.018], [8.34, 1.656, 13.995], [4.43, 7.161, 14.211], [9.588, 3.622, 13.058], [3.678, 5.737, 16.482], [6.846, 9.132, 15.782]]}, "run_times": ["melt and quench of 2 cells with the learned potential PET-MAD, 64 runs (166 atoms): 3,130 to 5,239 s each on 4 vCPUs (AMD EPYC, Intel Xeon).", "r²SCAN relaxation in VASP, 128 runs (166 atoms): 823 to 12,157 s each on 16 vCPUs (AMD EPYC, Intel Xeon).", "HSE06 single point in VASP, 4 runs (166 atoms): 1,653 to 2,322 s each on 16 vCPUs (AMD EPYC, Intel Xeon)."]}